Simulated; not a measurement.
{"formula": "HoMn2Si2", "space_group": "I4/mmm", "property": "magnetic moments under pressure", "method": {"name": "r²SCAN, from cells of slightly less and more volume with the shape and atoms relaxed, at 0 K", "program": "our DFT code", "known_error": "In our tests of r²SCAN on three strongly magnetic metals, the net moment's fall with pressure was within 12% of the measured one in two of them, but three times too small in YFe₂, and in 29 crystals whose d ln m/d ln V was 1 or more, another meta-GGA found no magnetic order in half, and typically differed by a factor of two in the rest; none of those tests used our PAW files with 4f in the core."}, "notes": ["r²SCAN can give V, Cr or Mn moments that are too large, or that the real metal lacks, and may then make it far too soft. In one test, on ten metals in which a third or more of the atoms were of those elements and had at least 1 μB, three bulk moduli were 24 to 43% below the measured ones, and the rest within 18%.", "The remaining notes are on the crystal's structure and ground state.", "Ho is calculated as trivalent, with its 4f electrons held in the core, so their moment and levels are left out. Its PAW file is pslibrary's, regenerated with an added f projector that was set by agreement with VASP.", "r²SCAN can give a metal moments that are too large, or that the real one lacks, and can choose the wrong order."], "values": {"log_moment_slope_with_log_volume": 1.01, "hydrostatic_bulk_modulus_GPa": 131}, "structure": {"cell": {"a": 3.865, "c": 10.444}, "sites": [["Ho", "2a", 0, 0, 0], ["Mn", "4d", 0, 0.5, 0.25], ["Si", "4e", 0, 0, 0.3829]], "relaxed_in": "r²SCAN", "starting_structure": "a measured one from the Crystallography Open Database"}, "ground_state": {"method": "r²SCAN", "program": "our DFT code", "energy_above_hull_meV_per_atom": 0, "magnetic_order_without_4f_moments": "antiferromagnetic"}, "notes_on_the_results": {"notes": ["With 2% less and more volume (steps of 0.02 in ln V), and the shape and atoms relaxed, in the same magnetic order, the pressure changes by +2.74 and −2.51 GPa, which is a bulk modulus of 131 GPa. Each 1% of volume changes a by 0.32% and c by 0.36%.", "The integral of the spin density's size, which is 1.11 μB per atom, changes by −2.01% when squeezed and by +2.03% when stretched, so d ln m/d ln V is 1.01."]}, "run_times": {"this_property": ["Our DFT code, r²SCAN relaxation in a fixed cell, 5 runs (10 atoms, 588 k-points, spin-polarised): from 14 s (2 steps) to 23 s (3 steps) on 16 vCPUs (AMD EPYC), summing to 91 s."]}}